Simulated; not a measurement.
{"formula": "Sr4Pd2Ag3", "space_group": "C2/m", "property": "electric field gradients and quadrupole couplings", "method": {"name": "r²SCAN", "program": "our DFT code", "known_error": "In our tests on 74 crystals, 83 quadrupole couplings of various elements lay typically 10% from the measured ones, and within 25% four times in five, though small ones can be far off."}, "notes": ["The gradients are for atoms at rest. Vzz is the tensor's principal value of largest size. A coupling is the size of eQVzz/h, for the isotope's tabulated quadrupole moment Q (Stone, IAEA, INDC(NDS)-0833, 2021). A site's number counts its element's sites in the structure's order.", "The gradient at Pd is what is left of large parts that cancel. In our repeats of gradients over 0.3 × 10²¹ V/m² that passed our other checks, our DFT code's and VASP's sizes differed by over a quarter at 3 of 36 sites of Pd and 12 of 55 of Pt."], "caution": "Some of these results are doubtful; see the notes after them.", "values": {"sites": {"Sr1": {"Vzz_1e21_V_per_m2": 4.68, "asymmetry": 0.82, "isotope": "87Sr", "quadrupole_coupling_size_MHz": 34.5, "highest_NQR_line_MHz": 5.42}, "Sr2": {"Vzz_1e21_V_per_m2": 3.39, "asymmetry": 0.99, "isotope": "87Sr", "quadrupole_coupling_size_MHz": 25.0, "highest_NQR_line_MHz": 3.81}, "Pd": {"Vzz_1e21_V_per_m2": 8.38, "asymmetry": 0.53, "Vzz_axis": "towards a neighbouring Sr", "isotope": "105Pd", "quadrupole_coupling_size_MHz": 134, "highest_NQR_line_MHz": 38.2}, "Ag1": {"Vzz_1e21_V_per_m2": 12.0, "asymmetry": 0.31}, "Ag2": {"Vzz_1e21_V_per_m2": 7.5, "asymmetry": 0.18}}}, "structure": {"cell": {"a": 16.663, "b": 4.35, "c": 7.521, "beta": 110.3}, "sites": [["Sr", "4i", 0.2348, 0, 0.1945], ["Sr", "4i", 0.4361, 0, 0.6525], ["Pd", "4i", 0.3942, 0, 0.0318], ["Ag", "2a", 0, 0, 0], ["Ag", "4i", 0.0968, 0, 0.7277]], "relaxed_in": "r²SCAN", "starting_structure": "a calculated one from the Alexandria database"}, "ground_state": {"method": "r²SCAN", "program": "our DFT code", "energy_above_hull_meV_per_atom": 93, "magnetic_order": "none"}, "notes_on_the_results": {"notes": ["By Löwdin's projections, Pd's d orbitals hold 9.49 electrons, and dxy + dx²−y² − (dxz + dyz)/2 − dz² is 0.00, with z along the axis of Vzz. These counts move charge from anions to cations, so they compare only between sites with like neighbours, and to about 0.03 electron. A positive imbalance makes Vzz more positive, but uneven p orbitals, which aren't counted, often outweigh it.", "At Sr1, Sr2, Ag1 and Ag2, a coarser mesh of k-points may change the gradient by up to a quarter, or by 0.04 × 10²¹ V/m² where it is small.", "Where the asymmetry is near 1, Vzz's sign and axis say little."]}, "run_times": {"this_property": ["Our DFT code, r²SCAN single point with electric field gradients, 2 runs (9 atoms): 25 s (800 k-points) and 62 s (1,728 k-points) on 16 vCPUs (Intel Xeon).", "Our DFT code, r²SCAN single point (9 atoms, 384 k-points): 20 s on 16 vCPUs (Intel Xeon).", "Together these used 29 vCPU-minutes."]}}